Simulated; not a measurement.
{"formula": "MgAu2ZnGa", "space_group": "P3m1", "property": "relaxed structure and formation energy", "method": {"name": "r²SCAN", "program": "our DFT code", "known_error": "On alloys and other crystals with few anions or none in our tests, it missed measured formation enthalpies by 0.05 eV per atom and volumes by 1.5% on average. Its competing phases and elements may have used any of our builds. Put on one zero, their energies agreed within 0.13 meV per atom in nine of ten, but about one magnetic run in fifty ended in another state."}, "notes": ["A learned potential took the relaxation's first steps, and DFT finished it. No distortion of lower symmetry was looked for, except any that an order of spins or orbitals brings, so the crystal may be unstable against one.", "The values with spin–orbit coupling rest on a further run, with no atom moved. All the others leave it out. In our tests on six compounds, our DFT code and VASP differed by 0.01 eV per atom on average in the coupling's effect on the formation energy.", "The hull is built from a list of measured and predicted phases of these elements, in the same method. Most of those were relaxed by a learned potential and then loosely by DFT, which in a few left the potential's cell as it was.", "In our tests the cohesive energies of 22 transition metals missed by 0.4 eV per atom on average, and a compound carries its elements' errors in proportion.", "The states at the Fermi level are averaged over about 0.1 eV.", "A label such as Au1 counts that element's sites, in the structure's order.", "The formation energy is relative to hcp Mg, fcc Au, hcp Zn and α-Ga.", "Our list of phases has no other structure of this formula, so none was compared."], "structure": {"cell": {"a": 4.493, "c": 5.201}, "sites": [["Mg", "1a", 0, 0, 0], ["Au", "1b", "1/3", "2/3", 0.1688], ["Au", "1c", "2/3", "1/3", 0.8339], ["Zn", "1b", "1/3", "2/3", 0.6564], ["Ga", "1c", "2/3", "1/3", 0.3504]], "relaxed_in": "r²SCAN", "before_relaxation": {"source": "a calculated one from the Alexandria database", "space_group": "P3m1", "cell": {"a": 4.559, "c": 5.265}, "sites": [["Mg", "1a", 0, 0, 0], ["Au", "1b", "1/3", "2/3", 0.1698], ["Au", "1c", "2/3", "1/3", 0.8316], ["Zn", "1b", "1/3", "2/3", 0.6575], ["Ga", "1c", "2/3", "1/3", 0.3472]]}}, "values": {"formation_energy_eV_per_atom": -0.366, "energy_above_hull_meV_per_atom": 7, "cohesive_energy_eV_per_atom": 2.94, "band_gap_eV": 0.0, "states_at_fermi_level_per_eV_per_atom": 0.22, "unenhanced_sommerfeld_coefficient_mJ_per_K2_per_mol_of_atoms": 0.52, "density_g_per_cm3": 10.1, "volume_Å3_per_atom": 18.19, "magnetic_order": "none", "formation_energy_with_spin_orbit_eV_per_atom": -0.384, "band_gap_with_spin_orbit_eV": 0.0, "states_at_fermi_level_with_spin_orbit_per_eV_per_atom": 0.22, "dimensions_of_bonding": 3, "is_polar": true, "nearest_neighbours_Å": {"Au–Ga": 2.52, "Au–Zn": 2.54, "Mg–Au": 2.73}, "neighbours": {"Mg": "6 Au (3 at 2.73 and 3 at 2.74 Å), 3 Zn at 3.15 Å and 3 Ga at 3.17 Å", "Au1": "2 Zn at 2.54 and 2.66 Å, 3 Mg at 2.74 Å and 3 Ga at 2.76 Å", "Au2": "2 Ga at 2.52 and 2.69 Å, 3 Mg at 2.73 Å and 3 Zn at 2.75 Å", "Zn": "5 Au (1 at 2.54, 1 at 2.66 and 3 at 2.75 Å), 3 Ga at 3.04 Å and 3 Mg at 3.15 Å", "Ga": "5 Au (1 at 2.52, 1 at 2.69 and 3 at 2.76 Å), 3 Zn at 3.04 Å and 3 Mg at 3.17 Å"}, "shortest_distances_of_other_pairs_Å": {"Au–Au": 3.12}, "lowest_mixture_of_other_formulas": [{"formula": "AuGa2", "space_group": "Fm-3m", "share_of_atoms": 0.3, "formation_energy_eV_per_atom": -0.225, "structure_is_from": "the Materials Project"}, {"formula": "MgAu", "space_group": "Pm-3m", "share_of_atoms": 0.3, "formation_energy_eV_per_atom": -0.61, "structure_is_from": "the Materials Project"}, {"formula": "AuZn3", "space_group": "Pm-3n", "share_of_atoms": 0.2, "formation_energy_eV_per_atom": -0.18, "structure_is_from": "the Materials Project"}, {"formula": "MgAu2Zn", "space_group": "P6_3/mmc", "share_of_atoms": 0.2, "formation_energy_eV_per_atom": -0.431, "structure_is_from": "OQMD"}], "energy_above_that_mixture_meV_per_atom": 7}, "notes_on_the_results": {"notes": ["No lower state came from starting with parallel spins."]}, "run_times": {"relaxation_and_ground_state": ["The learned potential PET-MAD, first guess at the structure, which DFT may not use (5 atoms): 11 s on 4 vCPUs (AMD EPYC).", "Our DFT code, r²SCAN single point, 5 runs (5 atoms): from 8 s (5×5×5 k-mesh, spin-polarised) to 17 s (1,152 k-points) on 4 vCPUs (AMD EPYC), summing to 51 s.", "Our DFT code, r²SCAN relaxation (5 atoms, 448 k-points, 5 steps): 14 s on 4 vCPUs (AMD EPYC).", "Our DFT code, r²SCAN relaxation (5 atoms, 1,152 k-points, 5 steps): 13 s on 16 vCPUs (AMD EPYC).", "Our DFT code, r²SCAN single point with band energies (5 atoms, 486 k-points, bands at 250 k-points): 19 s on 4 vCPUs (AMD EPYC).", "Our DFT code, r²SCAN single point with density of states (5 atoms, 243 k-points, 1,944-point k-mesh for the density of states): 13 s on 4 vCPUs (AMD EPYC).", "Our DFT code, r²SCAN+SOC single point with density of states (5 atoms, 243 k-points, 1,944-point k-mesh for the density of states): 15 s on 16 vCPUs (AMD EPYC).", "Together these used 15 vCPU-minutes."]}}